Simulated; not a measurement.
{"material": "AlN with Sc on 41.7% of the cation sites, with the dopants filling whole columns along c, stress-free", "wanted": "its permittivity, stiffness and piezoelectric constants", "series": ["AlN with 20 Sc on cation sites, in a cell of 48 formula units, stress-free: the dopants' arrangement changes", "AlN with n Sc on cation sites, in a cell of 48 formula units, with the dopants filling whole columns along c, stress-free: the number n changes"], "method": "Plane-wave PAW DFT in our DFT code, at 0 K, in a neutral periodic cell of 48 formula units, Al28Sc20N48, with a smooth cutoff centred at 570 eV (510 in HSE06). Structures were searched with the learned potential PET-MAD, and relaxed on the forces of r²SCAN+rVV10. The cell's a and c are relaxed, and it keeps its hexagonal shape. Values in r²SCAN, PBEsol, LDA and HSE06 are each relaxed again in that functional, on its own lattice. Gaps are between the last filled and the first empty level on four k-points that include Γ, after a search for lower electronic states. Optical permittivities and Born charges are by perturbation theory, on k-points that our DFT code refines. The ions' harmonic response, the stiffness and the Berry phases are by finite differences on the k-point (¼, ¼, ¼), and in HSE06 on those four points.", "definitions": "Permittivities are relative and at fixed strain, stiffnesses are at fixed field, and piezoelectric constants are the proper ones. All are those of one domain, with no part from moving walls, hopping defects or a change of phase. Axis 3 is c, from a cation to the anion that it bonds along c, and the tensors are averaged about it. d33f = e33/C33 and e31f = e31 − e33·C13/C33 are a clamped film's, kt² = e33²/(e33² + ε₀·ε33·C33), and the sound speed is the longitudinal one at open circuit. The effective polar frequency is that at which one vibration with all the Born charges' strength would give the ions' part of the permittivity. The shifts are means along axis 3, for a field or a strain along it, and linearity is tested only there. Coordinations are Hoppe's effective ones.", "known_errors": ["Mean errors of r²SCAN+rVV10 against measurements at room temperature, with marks that were set beforehand: undoped wurtzites' stiffness, 5% on 15 values (mark 10%); undoped wurtzites' piezoelectric constants, 17% on 6 values (mark 20%); undoped wurtzites' static permittivity, 8% on 5 values (mark 15%); AlScN's stiffness, 5% on 14 values (mark 10%) and 8% on 6 changes with doping (mark 50%); AlScN's piezoelectric constants e, 10% on 11 values (mark 20%) and 22% on 2 changes with doping (mark 50%); AlScN's piezoelectric constants d, 13% on 7 values (mark 30%); d33 in wurtzite alloys other than AlScN, 57% on 4 values (mark 30%), which misses; their gain in d33, 37% on 6 changes with doping (mark 50%); AlN alloys' coupling, 36% on 7 values (mark 30%) and 65% on 2 changes with doping (mark 50%), which misses; AlN alloys' sound speed, 6% on 5 values (mark 7%) and 20% on 3 changes with doping (mark 50%); AlN alloys' static permittivity, 19% on 8 values (mark 20%); wurtzites' optical permittivity, 12% on 11 values (mark 10%) and 37% on 5 changes with doping (mark 50%), which misses.", "For AlN and its alloys alone, the sizes were off by these amounts: static permittivity −35 to +15% (9 values); constants e −13 to +24% (14 values); constants d −22 to +28% (9 values); coupling −4 to +94% (7 values); stiffness −16 to +14% (19 values); optical permittivity −6 to −3% (3 values).", "Most alloys' measured values are films' or resonators', and laboratories differ by up to about half, so that error may not all be the method's. Strained films, GaN's piezoelectric constants and hosts other than AlN, GaN and ZnO weren't checked against measurements.", "Against denser k-meshes, in three alloys, the semilocal permittivities, stiffnesses and e33 moved by 0.2% at most, and the shears' e by under 2%.", "In 8 polar cells VASP, along our DFT code's patterns of shifts, differed on average by 12.6% in the ions' part of ε33, 1.2% in e33 and 0.3% in C33.", "In 12 nitride alloys, the standard deviation between two or three quasi-random arrangements was 0 to 8% in e33, 1 to 12% in d33f and 0 to 5% in ε33."], "phases": {"wurtzite": {"static_permittivity_33": {"r²SCAN+rVV10": 14.46, "r²SCAN": 14.34, "PBEsol": 15.57, "LDA": 15.66, "HSE06": 14.24}, "static_permittivity_11": {"r²SCAN+rVV10": 9.9, "r²SCAN": 9.95, "PBEsol": 10.47, "LDA": 10.29, "HSE06": 9.66}, "optical_permittivity_33": {"r²SCAN+rVV10": 5.4, "r²SCAN": 5.38, "PBEsol": 5.95, "LDA": 5.92, "HSE06": 5.1}, "optical_permittivity_11": {"r²SCAN+rVV10": 5.18, "r²SCAN": 5.15, "PBEsol": 5.63, "LDA": 5.61, "HSE06": 4.89}, "e33_C_per_m2": {"r²SCAN+rVV10": 2.98, "r²SCAN": 2.83, "PBEsol": 3.19, "LDA": 3.47, "HSE06": 2.98}, "e31_C_per_m2": {"r²SCAN+rVV10": -0.82, "r²SCAN": -0.77, "PBEsol": -0.84, "LDA": -0.9, "HSE06": -0.8}, "e15_C_per_m2": {"r²SCAN+rVV10": -0.22, "r²SCAN": -0.21, "PBEsol": -0.22, "LDA": -0.22, "HSE06": -0.21}, "d33_pm_per_V": {"r²SCAN+rVV10": 34.1, "r²SCAN": 29.9, "PBEsol": 51.0, "LDA": 64.6, "HSE06": 34.5}, "d31_pm_per_V": {"r²SCAN+rVV10": -11.8, "r²SCAN": -10.4, "PBEsol": -17.4, "LDA": -21.8, "HSE06": -11.9}, "d15_pm_per_V": {"r²SCAN+rVV10": -2.0, "r²SCAN": -2.0, "PBEsol": -2.2, "LDA": -2.1, "HSE06": -1.9}, "d33f_pm_per_V": {"r²SCAN+rVV10": 16.41, "r²SCAN": 15.16, "PBEsol": 20.69, "LDA": 22.99, "HSE06": 16.56}, "e31f_C_per_m2": {"r²SCAN+rVV10": -3.04, "r²SCAN": -2.78, "PBEsol": -3.62, "LDA": -4.22, "HSE06": -3.04}, "thickness_coupling_kt2_percent": {"r²SCAN+rVV10": 27.6, "r²SCAN": 25.3, "PBEsol": 32.4, "LDA": 36.5, "HSE06": 28.1}, "C33_GPa": {"r²SCAN+rVV10": 181, "r²SCAN": 187, "PBEsol": 154, "LDA": 151, "HSE06": 180}, "C11_GPa": {"r²SCAN+rVV10": 302, "r²SCAN": 301, "PBEsol": 287, "LDA": 301, "HSE06": 304}, "C12_GPa": {"r²SCAN+rVV10": 158, "r²SCAN": 153, "PBEsol": 156, "LDA": 168, "HSE06": 155}, "C13_GPa": {"r²SCAN+rVV10": 136, "r²SCAN": 132, "PBEsol": 135, "LDA": 144, "HSE06": 135}, "C44_GPa": {"r²SCAN+rVV10": 107, "r²SCAN": 106, "PBEsol": 102, "LDA": 108, "HSE06": 109}, "sound_speed_along_c_km_per_s": {"r²SCAN+rVV10": 8.56, "r²SCAN": 8.57, "PBEsol": 8.16, "LDA": 8.21, "HSE06": 8.55}, "gap_eV": {"r²SCAN+rVV10": 3.33, "r²SCAN": 3.4, "PBEsol": 2.83, "LDA": 2.7, "HSE06": 4.22}, "lattice_constants_A": {"r²SCAN+rVV10": [3.309, 4.959], "r²SCAN": [3.31, 4.984], "PBEsol": [3.317, 4.924], "LDA": [3.297, 4.851], "HSE06": [3.309, 4.963]}, "what_explains_them_in_r²SCAN+rVV10": {"c_over_a": 1.499, "mean_u": 0.4025, "least_and_most_buckling_of_a_column_A": [0.32, 0.61], "volume_per_cation_site_A3": 23.51, "density_g_per_cm3": 3.424, "by_element": {"Al": {"coordination": 4.0, "bond_A": 1.902, "bader_charge_e": 2.49, "born_charge_11_33_e": [2.68, 2.68], "shift_against_N_pm_per_MV_per_cm": 0.29, "shift_against_N_pm_per_percent_of_strain": 1.33}, "Sc": {"coordination": 4.0, "bond_A": 2.091, "bader_charge_e": 1.89, "born_charge_11_33_e": [3.05, 3.31], "shift_against_N_pm_per_MV_per_cm": 0.51, "shift_against_N_pm_per_percent_of_strain": 2.15}, "N": {"coordination": 3.8, "bond_A": 1.959, "bader_charge_e": -2.24, "born_charge_11_33_e": [-2.83, -2.94]}}, "largest_shear_stress_that_the_held_shape_leaves_GPa": 1.4, "effective_polar_frequency_11_33_per_cm": [602, 451], "ions'_part_of_the_permittivity_33": {"linear": 9.06, "between fields of ±1 MV/cm": 9.05}, "with_the_ions_clamped": {"e33_C_per_m2": -0.45, "C33_GPa": 342}, "ions'_part_of_e33_C_per_m2": {"linear": 3.43, "between strains of ±0.5%": 3.44}}}}, "changes": {"from": "AlN with Sc on 41.7% of the cation sites, stress-free", "the wurtzite phase's static permittivity along c": {"r²SCAN+rVV10": 0.39, "r²SCAN": 0.48, "PBEsol": 0.15, "LDA": -0.08, "HSE06": 0.42, "methods_agree_on_the_sign": "no"}, "the wurtzite phase's e33, in C/m²": {"r²SCAN+rVV10": 0.1, "r²SCAN": 0.14, "PBEsol": 0.02, "LDA": -0.05, "HSE06": 0.12, "methods_agree_on_the_sign": "no"}, "the wurtzite phase's d33 with its plane clamped, in pm/V": {"r²SCAN+rVV10": -0.74, "r²SCAN": -0.12, "PBEsol": -1.69, "LDA": -2.94, "HSE06": -0.41, "methods_agree_on_the_sign": "yes"}, "the wurtzite phase's thickness coupling kt², in %": {"r²SCAN+rVV10": -0.8, "r²SCAN": 0.2, "PBEsol": -1.8, "LDA": -3.1, "HSE06": -0.3, "methods_agree_on_the_sign": "no"}, "the wurtzite phase's C33, in GPa": {"r²SCAN+rVV10": 13, "r²SCAN": 11, "PBEsol": 12, "LDA": 15, "HSE06": 11, "methods_agree_on_the_sign": "yes"}}, "r²SCAN+rVV10_structure_of_the_wurtzite_phase": {"cell_A": [[9.926, 0.0, 0.0], [0.0, 11.462, 0.0], [0.0, 0.0, 9.918]], "fractional_positions": {"Al": "0.9981 0.0044 0.0031; 0.1469 0.2533 0.0023; 0.9934 0.1638 0.2529; 0.1527 0.4167 0.2525; 0.9981 0.0044 0.5031; 0.1469 0.2533 0.5023; 0.9934 0.1638 0.7529; 0.1527 0.4167 0.7525; 0.9941 0.4994 0.0027; 0.9980 0.6684 0.2523; 0.1585 0.9212 0.2542; 0.9941 0.4994 0.5027; 0.9980 0.6684 0.7523; 0.1585 0.9212 0.7542; 0.5050 0.7506 0.0044; 0.5021 0.9170 0.2540; 0.5050 0.7506 0.5044; 0.5021 0.9170 0.7540; 0.8371 0.2457 0.0041; 0.6771 0.1569 0.2537; 0.8371 0.2457 0.5041; 0.6771 0.1569 0.7537; 0.6763 0.5048 0.0054; 0.8401 0.7494 0.0029; 0.8463 0.9165 0.2528; 0.6763 0.5048 0.5054; 0.8401 0.7494 0.5029; 0.8463 0.9165 0.7528", "Sc": "0.1539 0.7536 0.9955; 0.1539 0.7536 0.4955; 0.3302 0.9986 0.9946; 0.5098 0.2471 0.9953; 0.3208 0.1724 0.2438; 0.5076 0.4160 0.2465; 0.3302 0.9986 0.4946; 0.5098 0.2471 0.4953; 0.3208 0.1724 0.7438; 0.5076 0.4160 0.7465; 0.3249 0.4937 0.9946; 0.3321 0.6714 0.2447; 0.3249 0.4937 0.4946; 0.3321 0.6714 0.7447; 0.6775 0.9914 0.9952; 0.8418 0.4109 0.2457; 0.6775 0.9914 0.4952; 0.8418 0.4109 0.7457; 0.6758 0.6768 0.2467; 0.6758 0.6768 0.7467", "N": "0.0014 0.0046 0.1950; 0.1389 0.2588 0.1935; 0.9946 0.1646 0.4447; 0.1422 0.4105 0.4422; 0.0014 0.0046 0.6950; 0.1389 0.2588 0.6935; 0.9946 0.1646 0.9447; 0.1422 0.4105 0.9422; 0.0096 0.5119 0.1918; 0.1531 0.7596 0.2123; 0.9839 0.6554 0.4415; 0.1514 0.9268 0.4438; 0.0096 0.5119 0.6918; 0.1531 0.7596 0.7123; 0.9839 0.6554 0.9415; 0.1514 0.9268 0.9438; 0.3309 0.9917 0.2124; 0.5146 0.2371 0.2111; 0.3157 0.1798 0.4614; 0.5158 0.4244 0.4617; 0.3309 0.9917 0.7124; 0.5146 0.2371 0.7111; 0.3157 0.1798 0.9614; 0.5158 0.4244 0.9616; 0.3195 0.4892 0.2114; 0.5025 0.7629 0.1933; 0.3404 0.6722 0.4624; 0.5025 0.9058 0.4433; 0.3195 0.4892 0.7114; 0.5025 0.7629 0.6933; 0.3404 0.6722 0.9624; 0.5025 0.9058 0.9433; 0.6734 0.9930 0.2128; 0.8328 0.2330 0.1935; 0.6854 0.1649 0.4431; 0.8339 0.4125 0.4639; 0.6734 0.9930 0.7128; 0.8328 0.2330 0.6935; 0.6854 0.1649 0.9431; 0.8339 0.4125 0.9639; 0.6762 0.5051 0.1958; 0.8522 0.7605 0.1918; 0.6723 0.6704 0.4635; 0.8540 0.9069 0.4434; 0.6762 0.5051 0.6958; 0.8522 0.7605 0.6918; 0.6723 0.6704 0.9635; 0.8540 0.9069 0.9434"}}, "run_times": ["one phase's search with PET-MAD, and its r²SCAN+rVV10 relaxations in our DFT code, 2 runs (96 atoms): 156 to 258 s each on 8 vCPUs (AMD EPYC).", "r²SCAN+rVV10 relaxations and responses to fields and strains, for 1 phase, in our DFT code (96 atoms): 1,157 s on 16 vCPUs (AMD EPYC).", "the phases relaxed again in r²SCAN, in our DFT code, with steps from PET-MAD (96 atoms): 43 s on 8 vCPUs (AMD EPYC).", "r²SCAN relaxations and responses to fields and strains, for 1 phase, in our DFT code (96 atoms): 528 s on 16 vCPUs (AMD EPYC).", "the phases relaxed again in PBEsol, in our DFT code, with steps from PET-MAD (96 atoms): 60 s on 8 vCPUs (AMD EPYC).", "PBEsol relaxations and responses to fields and strains, for 1 phase, in our DFT code (96 atoms): 423 s on 16 vCPUs (Intel Xeon).", "the phases relaxed again in LDA, in our DFT code, with steps from PET-MAD (96 atoms): 60 s on 8 vCPUs (AMD EPYC).", "LDA relaxations and responses to fields and strains, for 1 phase, in our DFT code (96 atoms): 543 s on 16 vCPUs (AMD EPYC).", "HSE06 relaxations and responses to fields and strains, for 1 phase, in our DFT code (96 atoms): 135 s on one H200."]}